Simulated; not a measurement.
{"formula": "RbNp2Cl7", "space_group": "Cmmm", "property": "band gap", "method": {"name": "HSE06, without phonons or spin–orbit coupling", "program": "dft", "known_error": "We have no test on such magnets, and in our tests on four magnetic dioxides of actinides HSE06 missed the measured gap by 0.3 eV on average."}, "notes": ["The least direct gap is taken within one spin.", "HSE06's band edges were sought on its k-mesh, at points where the ground state's bands lie at or near their edges, and where its own levels pointed to a narrower gap. So a place that symmetry doesn't fix is usually taken from those bands, and is only rough.", "Spin–orbit coupling, which is left out, splits a partly filled f shell, and may change this gap markedly.", "Coordinates of k are in the reciprocal axes of the conventional cell.", "The remaining notes are on the crystal's structure and ground state.", "A partly filled 5f shell has several states in r²SCAN, and a calculation can end in one that is up to 0.1 eV per atom above the lowest, with another gap and another ranking of the magnetic orders.", "The ground state's moments on neptunium are the spins alone, without the orbital moments that spin–orbit coupling brings. The real moments on neptunium, and their order, may be quite different, or they may vanish.", "r²SCAN puts the filled 5f levels of neptunium too high and the empty ones too low, so the real gap may be much wider than r²SCAN's, as it was by 1.5 to 2 eV in our tests of three dioxides.", "r²SCAN+rVV10 can choose the wrong magnetic order, or give one to a crystal that really has none."], "caution": "Some of these results are doubtful; see the notes after them.", "values": {"band_gap_eV": 3.53, "gap_type": "indirect, but nearly direct", "valence_top_at": "near k = (0.2, 0, 0.03)", "conduction_bottom_at": "zone-boundary point k = (0, 0, 0.5)", "least_direct_gap_eV": 3.55, "least_direct_gap_at": "zone-boundary point k = (0, 0, 0.5)", "band_gap_with_spin_orbit_eV": null}, "structure": {"cell": {"a": 8.698, "b": 13.858, "c": 5.419}, "sites": [["Rb", "2a", 0, 0, 0], ["Np", "4j", 0, 0.3015, 0.5], ["Cl", "2c", 0.5, 0, 0.5], ["Cl", "4i", 0, 0.2735, 0], ["Cl", "8q", 0.1886, 0.1359, 0.5]], "relaxed_in": "r²SCAN+rVV10", "starting_structure": "a calculated one from the Alexandria database"}, "ground_state": {"method": "r²SCAN+rVV10", "program": "dft", "energy_above_hull_meV_per_atom": 92, "band_gap_eV": 1.67, "band_gap_with_spin_orbit_eV": 1.54, "magnetic_order": "ferromagnetic", "kind_of_order_is_decided_in_this_method": false}, "notes_on_the_results": {"notes": ["Both edges belong to the majority spin.", "HSE06's state is the lower of two that were found with the d or f orbitals filled differently, by 19 meV per atom.", "HSE06 with spin–orbit coupling isn't set up here for magnets. The change that the coupling makes in r²SCAN+rVV10 would leave a gap of 3.39 eV, but what it does to this partly filled shell there needn't hold in HSE06.", "The remaining notes are on the crystal's structure and ground state.", "Its orders lie further apart than couplings of spins could put them, mostly by their fillings of the 5f orbitals, so the order is in doubt.", "A run with spin–orbit coupling can settle in several states, so it was started both afresh and from the saved density of a run without the coupling. The start from the density gives the values with the coupling, since it ended 186 meV per Np atom below the fresh start, which had a gap of 1.11 eV. These starts can't rule out a still lower state. Each run that read the density was on the DFT code, and its time includes a repeat of the run that saved it."]}, "run_times": {"this_property": ["HSE06 single point with band energies, 2 runs (10 atoms, 36 k-points, bands at 5 k-points, spin-polarised): 3.0 to 3.6 min each on 16 vCPUs (Intel Xeon).", "PBEsol+U single point, 2 runs (10 atoms, 12 k-points, spin-polarised): 15 to 33 s each on 4 vCPUs (Intel Xeon).", "PBEsol+U search for the lowest filling of the orbitals (10 atoms, 12 k-points, spin-polarised, light settings): 1.7 min on 4 vCPUs (Intel Xeon).", "Together these used 1.9 vCPU-hours."]}}